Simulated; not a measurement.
{"formula": "C16H12F3NO4", "space_group": "P-1", "property": "electric field gradients and quadrupole couplings", "method": {"name": "r²SCAN+rVV10", "program": "dft", "known_error": "In our tests on 74 crystals, 83 quadrupole couplings of various elements lay typically 10% from the measured ones, and within 25% four times in five, though small ones can be far off."}, "notes": ["The gradients are for atoms at rest. Vzz is the tensor's principal value of largest size. A coupling is the size of eQVzz/h, for the isotope's tabulated quadrupole moment Q (Stone, IAEA, INDC(NDS)-0833, 2021). A site's number counts its element's sites in the structure's order.", "Our tests had no ²H, and no ¹⁴N in a molecule. Where water or a CH₃, NH₃ or NH₄ group turns, a measured coupling is an average, and can be far smaller.", "The remaining notes are on the crystal's structure and ground state.", "In a crystal of molecules, the gap in r²SCAN+rVV10 was typically 35 to 45% narrower than by G₀W₀ in our tests."], "caution": "Some of these results are doubtful; see the notes after them.", "values": {"sites": {"C1": {"Vzz_1e21_V_per_m2": 4.07, "asymmetry": 0.07}, "C2": {"Vzz_1e21_V_per_m2": 2.52, "asymmetry": 0.55}, "C3": {"Vzz_1e21_V_per_m2": -3.89, "asymmetry": 0.74}, "C4": {"Vzz_1e21_V_per_m2": 2.94, "asymmetry": 0.15}, "C5": {"Vzz_1e21_V_per_m2": 2.9, "asymmetry": 0.18}, "C6": {"Vzz_1e21_V_per_m2": 3.38, "asymmetry": 0.1}, "C7": {"Vzz_1e21_V_per_m2": 2.91, "asymmetry": 0.15}, "C8": {"Vzz_1e21_V_per_m2": 3.39, "asymmetry": 0.35}, "C9": {"Vzz_1e21_V_per_m2": 3.0, "asymmetry": 0.28}, "C10": {"Vzz_1e21_V_per_m2": -3.26, "asymmetry": 0.79}, "C11": {"Vzz_1e21_V_per_m2": 2.37, "asymmetry": 0.54}, "C12": {"Vzz_1e21_V_per_m2": 3.56, "asymmetry": 0.87}, "C13": {"Vzz_1e21_V_per_m2": 3.06, "asymmetry": 0.13}, "C14": {"Vzz_1e21_V_per_m2": 3.11, "asymmetry": 0.17}, "C15": {"Vzz_1e21_V_per_m2": 3.31, "asymmetry": 0.07}, "C16": {"Vzz_1e21_V_per_m2": -4.54, "asymmetry": 0.03}, "H1": {"Vzz_1e21_V_per_m2": 2.87, "asymmetry": 0.09, "isotope": "2H", "quadrupole_coupling_size_MHz": 0.198, "highest_NQR_line_MHz": 0.153}, "H2": {"Vzz_1e21_V_per_m2": 2.87, "asymmetry": 0.07, "isotope": "2H", "quadrupole_coupling_size_MHz": 0.198, "highest_NQR_line_MHz": 0.152}, "H3": {"Vzz_1e21_V_per_m2": 2.84, "asymmetry": 0.02, "isotope": "2H", "quadrupole_coupling_size_MHz": 0.196, "highest_NQR_line_MHz": 0.148}, "H4": {"Vzz_1e21_V_per_m2": 2.7, "asymmetry": 0.07, "isotope": "2H", "quadrupole_coupling_size_MHz": 0.186, "highest_NQR_line_MHz": 0.143}, "H5": {"Vzz_1e21_V_per_m2": 2.28, "asymmetry": 0.14, "isotope": "2H", "quadrupole_coupling_size_MHz": 0.157, "highest_NQR_line_MHz": 0.124}, "H6": {"Vzz_1e21_V_per_m2": 2.86, "asymmetry": 0.06, "isotope": "2H", "quadrupole_coupling_size_MHz": 0.198, "highest_NQR_line_MHz": 0.152}, "H7": {"Vzz_1e21_V_per_m2": 2.79, "asymmetry": 0.08, "isotope": "2H", "quadrupole_coupling_size_MHz": 0.193, "highest_NQR_line_MHz": 0.148}, "H8": {"Vzz_1e21_V_per_m2": 2.79, "asymmetry": 0.07, "isotope": "2H", "quadrupole_coupling_size_MHz": 0.193, "highest_NQR_line_MHz": 0.148}, "H9": {"Vzz_1e21_V_per_m2": 2.75, "asymmetry": 0.07, "isotope": "2H", "quadrupole_coupling_size_MHz": 0.19, "highest_NQR_line_MHz": 0.146}, "H10": {"Vzz_1e21_V_per_m2": 2.21, "asymmetry": 0.15, "isotope": "2H", "quadrupole_coupling_size_MHz": 0.153, "highest_NQR_line_MHz": 0.12}, "H11": {"Vzz_1e21_V_per_m2": 2.86, "asymmetry": 0.06, "isotope": "2H", "quadrupole_coupling_size_MHz": 0.198, "highest_NQR_line_MHz": 0.151}, "H12": {"Vzz_1e21_V_per_m2": 2.89, "asymmetry": 0.04, "isotope": "2H", "quadrupole_coupling_size_MHz": 0.199, "highest_NQR_line_MHz": 0.151}, "O1": {"Vzz_1e21_V_per_m2": -14.7, "asymmetry": 0.1, "isotope": "17O", "quadrupole_coupling_size_MHz": 9.12, "highest_NQR_line_MHz": 2.73}, "O2": {"Vzz_1e21_V_per_m2": -13.0, "asymmetry": 0.39, "isotope": "17O", "quadrupole_coupling_size_MHz": 8.05, "highest_NQR_line_MHz": 2.35}, "O3": {"Vzz_1e21_V_per_m2": -12.2, "asymmetry": 0.56, "isotope": "17O", "quadrupole_coupling_size_MHz": 7.53, "highest_NQR_line_MHz": 2.14}, "O4": {"Vzz_1e21_V_per_m2": 12.5, "asymmetry": 0.28, "isotope": "17O", "quadrupole_coupling_size_MHz": 7.74, "highest_NQR_line_MHz": 2.29}, "N": {"Vzz_1e21_V_per_m2": 2.18, "asymmetry": 0.07, "Vzz_axis": "at 89° to the line to its nearest atom, an H", "isotope": "14N", "quadrupole_coupling_size_MHz": 1.08, "highest_NQR_line_MHz": 0.826}, "F1": {"Vzz_1e21_V_per_m2": 27.1, "asymmetry": 0.08}, "F2": {"Vzz_1e21_V_per_m2": 27.0, "asymmetry": 0.03}, "F3": {"Vzz_1e21_V_per_m2": 27.3, "asymmetry": 0.05}}}, "structure": {"cell": {"a": 6.994, "b": 8.404, "c": 12.387, "alpha": 78.86, "beta": 76.9, "gamma": 72.76}, "sites": [["C", "2i", 0.0043, 0.0178, 0.2684], ["C", "2i", 0.0514, 0.111, 0.1596], ["C", "2i", 0.0526, 0.7682, 0.4037], ["C", "2i", 0.0902, 0.3005, 0.9285], ["C", "2i", 0.1097, 0.8506, 0.2998], ["C", "2i", 0.125, 0.3808, 0.8207], ["C", "2i", 0.157, 0.9041, 0.6521], ["C", "2i", 0.1712, 0.0439, 0.0691], ["C", "2i", 0.2069, 0.1363, 0.958], ["C", "2i", 0.211, 0.9932, 0.5501], ["C", "2i", 0.2766, 0.3008, 0.7389], ["C", "2i", 0.2936, 0.3904, 0.6233], ["C", "2i", 0.3583, 0.057, 0.8753], ["C", "2i", 0.3671, 0.3652, 0.2845], ["C", "2i", 0.3937, 0.138, 0.767], ["C", "2i", 0.4275, 0.4191, 0.1565], ["H", "2i", 0.0238, 0.7557, 0.8476], ["H", "2i", 0.0321, 0.6366, 0.0106], ["H", "2i", 0.0328, 0.5057, 0.7962], ["H", "2i", 0.1309, 0.6415, 0.4335], ["H", "2i", 0.1539, 0.214, 0.4451], ["H", "2i", 0.2385, 0.7835, 0.2446], ["H", "2i", 0.2388, 0.7734, 0.6699], ["H", "2i", 0.2469, 0.9101, 0.0764], ["H", "2i", 0.3349, 0.9397, 0.4865], ["H", "2i", 0.4282, 0.3708, 0.4713], ["H", "2i", 0.4477, 0.9297, 0.8966], ["H", "2i", 0.5094, 0.0725, 0.7046], ["O", "2i", 0.1747, 0.525, 0.598], ["O", "2i", 0.2851, 0.2474, 0.3115], ["O", "2i", 0.4178, 0.4449, 0.3439], ["O", "2i", 0.4413, 0.3096, 0.5496], ["N", "2i", 0.1065, 0.1534, 0.5243], ["F", "2i", 0.3254, 0.3713, 0.0947], ["F", "2i", 0.3722, 0.653, 0.8771], ["F", "2i", 0.3997, 0.5861, 0.1294]], "relaxed_in": "r²SCAN+rVV10", "starting_structure": "a measured one from the Crystallography Open Database"}, "ground_state": {"method": "r²SCAN+rVV10", "program": "dft", "energy_above_hull_meV_per_atom": 245, "magnetic_order": "none"}, "notes_on_the_results": {"notes": ["By Löwdin's projections, N's p orbital along the axis of Vzz holds 1.19 electrons, and the two across it 1.37 each on average. These counts move charge from anions to cations, so they compare only between sites with like neighbours, and to about 0.03 electron. In our tests an imbalance of under 0.2 electron followed the gradient poorly.", "Where the asymmetry is near 1, Vzz's sign and axis say little."]}, "run_times": {"this_property": ["r²SCAN+rVV10 single point with electric field gradients (72 atoms, 72 k-points): 46 s on 16 vCPUs (Intel Xeon).", "r²SCAN+rVV10 single point (72 atoms, 72 k-points): 67 s on 16 vCPUs (Intel Xeon).", "Together these used 30 vCPU-minutes."]}}